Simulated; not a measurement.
{"material": "amorphous La₀.₅Ta₀.₅O₁.₇₁N₀.₁₉ on InAs", "family": "amorphous insulators on silicon, germanium and other cubic channels", "design": {"channel": "InAs", "host": "La", "guest": "Ta", "share": 0.5, "nitrogen": 0.1}, "what": "one periodic stack of amorphous La₀.₅Ta₀.₅O₁.₇₁N₀.₁₉ and InAs(001), with two interfaces", "formula": "In48La24Ta24As40N10O93", "method": "A stack is periodic, with two abrupt interfaces on InAs(001), and has no native oxide, interlayer, hydrogen or fixed charge. Both of the channel's faces end in In. The insulator has just enough extra anions to take the electrons of the faces' cut bonds. The insulator was melted and quenched between the faces by the learned potential PET-MAD, with every mass set to 25 u, under restraints that keep the channel whole, its back bonds free of anions, the anions apart and the film unpolarised. Then r²SCAN relaxed it for up to about eight steps at one k-point, with the channel's inner planes held, and lined up the two sides by the potentials at their atoms. The insulator's edges are medians over 6 cells of the glass alone, which PET-MAD quenched and r²SCAN relaxed. They are from PBE0 with 1/ε∞ of exact exchange, in one snapshot of PET-MAD's zero-point and 300 K vibrations. The channel's edges are HSE06's at r²SCAN's lattice, with the valence edge raised as spin–orbit coupling raises r²SCAN's. The code is our DFT code, but for the channel's lattice and spin–orbit shift and the glass's ε∞, which are VASP's.", "check_against_measurements": {"summary": "This method failed its check, against internal photoemission from one group on 12 channels and photoemission from seven groups on silicon. Between channels, a change in the insulator's conduction edge over the channel's valence edge was 0.68 eV off (root mean square), where 0.5 was allowed and predicting no change gives 0.70. A change of insulator was 0.69 eV off for electrons, against 0.64, and 0.87 for holes, against 0.92. Without silica, both were about twice as far off as predicting no change. Against internal photoemission, the conduction edges of insulators other than silica lay 0.5 eV too low on silicon, on average, and 0.5 eV too high on germanium. Barriers for holes were 0.7 eV too high on average, and Al₂O₃'s and HfO₂'s on silicon 0.9 to 2.3 eV too high. Nine of the alloy channels weren't compared, SiGe among them. The channel's gap, which the barrier for electrons subtracts, is unchecked, as are the density, the permittivity and the bonds.", "properties": {}}, "caveats": ["The potential feels no long-range field, and it sets where the ions near the interface end up, and so the interface's dipole. Melting eight pairs again in r²SCAN moved their mean barriers by up to 0.7 eV, and the standard errors leave that out.", "A stack has a gap if r²SCAN gives it over 0.3 eV at its one k-point. The others are averaged in, and the mean is unsound if they are the majority.", "By our own rule, a cell is partly crystallised if its cations' strongest Bragg peak is over half a perfect crystal's. Glassy ones have 0.15 to 0.4 of it, and some lie between.", "The hybrid's gaps of these glasses can miss those of real films by about 2 eV either way. Silica's is 9.9 eV against a measured 8.9 (Afanas'ev and Stesmans, 2000)."], "this_stack": {"electron_barrier_ev": 3.025, "hole_barrier_ev": 1.669, "r2scan_gap_at_one_k_point_ev": 1.207}, "mean_of_all_stacks": {"electron_barrier_ev": 3.13, "hole_barrier_ev": 1.565, "percent_with_a_gap": 100.0}, "partly_crystallised": false, "strongest_bragg_peak_of_the_cations": 0.195, "mean_atom_of_the_channel_faces": {"bonds_to_insulator_anions": 2.312, "bonds_to_insulator_cations": 0.0, "bonds_along_the_face": 0.0, "share_with_under_four_bonds": 0.062}, "largest_force_left_ev_angstrom": 0.176, "quench_ps": 13.8, "structure_from_learned_potential": {"lattice_angstrom": [[12.219, 0.0, 0.0], [0.0, 12.219, 0.0], [0.0, 0.0, 33.186]], "sites_fractional": [["In", 0.9716, 0.0076, 0.4683], ["In", 0.2837, 0.2668, 0.4525], ["In", 0.9929, 0.474, 0.4626], ["In", 0.2595, 0.7693, 0.4597], ["In", 0.5046, 0.9721, 0.4566], ["In", 0.7566, 0.2864, 0.4686], ["In", 0.4768, 0.4955, 0.4609], ["In", 0.7173, 0.7175, 0.4607], ["As", 0.1271, 0.369, 0.4138], ["As", 0.386, 0.1128, 0.4125], ["As", 0.1135, 0.8876, 0.4193], ["As", 0.3624, 0.6257, 0.4119], ["As", 0.6216, 0.3817, 0.4169], ["As", 0.8623, 0.1377, 0.42], ["As", 0.63, 0.86, 0.4088], ["As", 0.8782, 0.6201, 0.4206], ["In", 0.9959, 0.2442, 0.3688], ["In", 0.2455, 0.9986, 0.3684], ["In", 0.0009, 0.7521, 0.3706], ["In", 0.2454, 0.498, 0.3662], ["In", 0.5056, 0.2504, 0.3684], ["In", 0.7517, 0.0025, 0.3687], ["In", 0.4934, 0.7434, 0.3658], ["In", 0.7502, 0.5006, 0.3692], ["As", 0.125, 0.125, 0.3222], ["As", 0.375, 0.375, 0.3222], ["As", 0.125, 0.625, 0.3222], ["As", 0.375, 0.875, 0.3222], ["As", 0.625, 0.125, 0.3222], ["As", 0.875, 0.375, 0.3222], ["As", 0.625, 0.625, 0.3222], ["As", 0.875, 0.875, 0.3222], ["In", 0.0, 0.0, 0.2761], ["In", 0.25, 0.25, 0.2761], ["In", 0.0, 0.5, 0.2761], ["In", 0.25, 0.75, 0.2761], ["In", 0.5, 0.0, 0.2761], ["In", 0.75, 0.25, 0.2761], ["In", 0.5, 0.5, 0.2761], ["In", 0.75, 0.75, 0.2761], ["As", 0.125, 0.375, 0.2301], ["As", 0.375, 0.125, 0.2301], ["As", 0.125, 0.875, 0.2301], ["As", 0.375, 0.625, 0.2301], ["As", 0.625, 0.375, 0.2301], ["As", 0.875, 0.125, 0.2301], ["As", 0.625, 0.875, 0.2301], ["As", 0.875, 0.625, 0.2301], ["In", 0.0, 0.25, 0.1841], ["In", 0.25, 0.0, 0.1841], ["In", 0.0, 0.75, 0.1841], ["In", 0.25, 0.5, 0.1841], ["In", 0.5, 0.25, 0.1841], ["In", 0.75, 0.0, 0.1841], ["In", 0.5, 0.75, 0.1841], ["In", 0.75, 0.5, 0.1841], ["As", 0.125, 0.125, 0.1381], ["As", 0.375, 0.375, 0.1381], ["As", 0.125, 0.625, 0.1381], ["As", 0.375, 0.875, 0.1381], ["As", 0.625, 0.125, 0.1381], ["As", 0.875, 0.375, 0.1381], ["As", 0.625, 0.625, 0.1381], ["As", 0.875, 0.875, 0.1381], ["In", 0.0031, 0.9997, 0.0933], ["In", 0.2483, 0.2519, 0.0902], ["In", 0.9938, 0.5055, 0.0909], ["In", 0.2598, 0.7409, 0.0926], ["In", 0.508, 0.996, 0.0911], ["In", 0.7399, 0.2583, 0.092], ["In", 0.4963, 0.5013, 0.0891], ["In", 0.7482, 0.7465, 0.0897], ["As", 0.1172, 0.3805, 0.0417], ["As", 0.3786, 0.122, 0.0459], ["As", 0.1263, 0.8656, 0.0529], ["As", 0.3893, 0.6384, 0.0413], ["As", 0.612, 0.3696, 0.0419], ["As", 0.871, 0.1268, 0.053], ["As", 0.6211, 0.867, 0.0405], ["As", 0.8703, 0.6245, 0.0402], ["In", 0.9592, 0.2704, 0.0034], ["In", 0.2686, 0.9653, 0.0069], ["In", 0.9997, 0.7639, 0.9984], ["In", 0.2249, 0.5445, 0.0054], ["In", 0.5045, 0.2166, 0.9889], ["In", 0.7861, 0.9687, 0.0064], ["In", 0.4531, 0.8365, 0.9822], ["In", 0.7439, 0.4902, 0.9938], ["O", 0.1988, 0.246, 0.664], ["O", 0.5386, 0.9113, 0.9309], ["O", 0.1418, 0.0461, 0.7481], ["La", 0.5328, 0.5252, 0.5995], ["Ta", 0.7969, 0.5199, 0.6396], ["O", 0.9396, 0.1652, 0.9516], ["Ta", 0.6753, 0.9716, 0.9165], ["O", 0.1815, 0.7421, 0.5134], ["O", 0.3153, 0.5527, 0.7198], ["O", 0.9283, 0.2596, 0.6754], ["La", 0.8479, 0.7472, 0.8928], ["Ta", 0.4503, 0.5114, 0.7044], ["Ta", 0.4534, 0.2041, 0.7131], ["O", 0.5404, 0.586, 0.7438], ["O", 0.6636, 0.2538, 0.644], ["O", 0.1216, 0.6628, 0.7838], ["La", 0.436, 0.8681, 0.8641], ["O", 0.4803, 0.6351, 0.6667], ["N", 0.6018, 0.2735, 0.9381], ["N", 0.9467, 0.9333, 0.9868], ["O", 0.2254, 0.4197, 0.8642], ["O", 0.6131, 0.5732, 0.9645], ["O", 0.0304, 0.371, 0.9299], ["O", 0.6369, 0.1552, 0.8091], ["Ta", 0.5407, 0.6166, 0.9189], ["O", 0.1983, 0.9927, 0.5823], ["O", 0.9816, 0.3885, 0.8453], ["O", 0.317, 0.2888, 0.9273], ["O", 0.6759, 0.2719, 0.5234], ["O", 0.8349, 0.2356, 0.587], ["O", 0.6364, 0.6777, 0.8827], ["O", 0.5793, 0.0047, 0.8642], ["O", 0.0662, 0.1679, 0.8081], ["O", 0.9555, 0.498, 0.7724], ["N", 0.6663, 0.9379, 0.7819], ["O", 0.3692, 0.2571, 0.8224], ["Ta", 0.6945, 0.9464, 0.5277], ["N", 0.9955, 0.8767, 0.7689], ["La", 0.8169, 0.9399, 0.7249], ["O", 0.414, 0.9673, 0.7961], ["O", 0.2496, 0.7832, 0.8363], ["N", 0.5413, 0.0748, 0.7205], ["O", 0.0371, 0.5583, 0.8874], ["N", 0.4695, 0.3548, 0.7375], ["O", 0.5688, 0.3665, 0.8237], ["O", 0.0153, 0.7635, 0.8514], ["O", 0.147, 0.6794, 0.9814], ["La", 0.4813, 0.3055, 0.8816], ["Ta", 0.1802, 0.1173, 0.5475], ["O", 0.1365, 0.4731, 0.5994], ["La", 0.2772, 0.0615, 0.6435], ["O", 0.7033, 0.9356, 0.5845], ["O", 0.8866, 0.3694, 0.4941], ["O", 0.7045, 0.077, 0.9628], ["O", 0.8045, 0.3202, 0.9811], ["Ta", 0.7748, 0.2499, 0.6829], ["La", 0.5995, 0.0316, 0.6398], ["O", 0.7038, 0.2528, 0.7332], ["La", 0.9641, 0.6767, 0.7302], ["O", 0.5932, 0.6129, 0.4851], ["O", 0.21, 0.3576, 0.7669], ["O", 0.8349, 0.9604, 0.5035], ["Ta", 0.8561, 0.443, 0.8102], ["La", 0.8224, 0.8059, 0.6192], ["O", 0.0748, 0.2088, 0.5704], ["O", 0.4722, 0.7281, 0.8189], ["La", 0.2578, 0.0939, 0.8078], ["La", 0.1484, 0.6877, 0.9127], ["O", 0.7661, 0.42, 0.6799], ["N", 0.1779, 0.0368, 0.9573], ["O", 0.7544, 0.8643, 0.943], ["Ta", 0.7068, 0.0196, 0.8284], ["O", 0.795, 0.7531, 0.7412], ["La", 0.0917, 0.2197, 0.7169], ["Ta", 0.0723, 0.6029, 0.6214], ["O", 0.313, 0.039, 0.8766], ["O", 0.5272, 0.3418, 0.5764], ["O", 0.4278, 0.7197, 0.9287], ["O", 0.1909, 0.6963, 0.6011], ["O", 0.9351, 0.4992, 0.6148], ["La", 0.085, 0.8445, 0.562], ["O", 0.8502, 0.6381, 0.6726], ["O", 0.9453, 0.9356, 0.5989], ["Ta", 0.6763, 0.2956, 0.789], ["La", 0.6526, 0.7063, 0.7021], ["O", 0.6889, 0.6308, 0.6271], ["O", 0.6008, 0.1408, 0.5826], ["O", 0.454, 0.4235, 0.6572], ["Ta", 0.0015, 0.0312, 0.7866], ["Ta", 0.9218, 0.4603, 0.9016], ["O", 0.0798, 0.0216, 0.517], ["O", 0.9855, 0.8517, 0.6898], ["La", 0.2365, 0.5686, 0.5406], ["O", 0.3545, 0.5083, 0.588], ["O", 0.1498, 0.2081, 0.8977], ["Ta", 0.1067, 0.8096, 0.8105], ["N", 0.6515, 0.7993, 0.5133], ["La", 0.9687, 0.375, 0.5601], ["O", 0.4157, 0.8315, 0.4858], ["La", 0.3382, 0.7112, 0.7702], ["Ta", 0.5239, 0.9529, 0.757], ["Ta", 0.273, 0.1211, 0.9217], ["O", 0.4091, 0.1156, 0.9481], ["O", 0.7188, 0.4628, 0.7819], ["O", 0.4915, 0.8255, 0.7289], ["O", 0.3994, 0.3551, 0.4858], ["O", 0.8245, 0.5338, 0.8559], ["Ta", 0.68, 0.2757, 0.5819], ["O", 0.3049, 0.1805, 0.5799], ["O", 0.7522, 0.1158, 0.8905], ["La", 0.9519, 0.1048, 0.6237], ["O", 0.4319, 0.937, 0.6339], ["La", 0.3616, 0.7696, 0.6362], ["O", 0.2263, 0.4934, 0.944], ["O", 0.8439, 0.5349, 0.9405], ["O", 0.9874, 0.7495, 0.9348], ["O", 0.8254, 0.3237, 0.8998], ["La", 0.3043, 0.3488, 0.6211], ["N", 0.5786, 0.0377, 0.5072], ["O", 0.8646, 0.0476, 0.818], ["O", 0.9341, 0.0914, 0.7401], ["O", 0.4759, 0.7234, 0.5712], ["O", 0.7863, 0.0941, 0.6707], ["O", 0.7531, 0.9054, 0.8677], ["O", 0.4916, 0.4991, 0.888], ["O", 0.9757, 0.7043, 0.594], ["O", 0.2287, 0.8813, 0.673], ["La", 0.4704, 0.2039, 0.5312], ["O", 0.1221, 0.9656, 0.8238], ["O", 0.4256, 0.1885, 0.6588], ["N", 0.8153, 0.2892, 0.8116], ["O", 0.7237, 0.4334, 0.5958], ["La", 0.5697, 0.5658, 0.8173], ["O", 0.3699, 0.5011, 0.8019], ["O", 0.0759, 0.4833, 0.5164], ["La", 0.9502, 0.1902, 0.8657], ["Ta", 0.7467, 0.2262, 0.937], ["O", 0.7063, 0.8725, 0.6709], ["O", 0.4002, 0.6059, 0.5058], ["Ta", 0.1156, 0.9189, 0.7105], ["O", 0.0926, 0.0498, 0.6734], ["O", 0.2027, 0.8358, 0.7503], ["Ta", 0.0148, 0.0278, 0.9491], ["Ta", 0.3577, 0.3612, 0.781], ["O", 0.9831, 0.0011, 0.8967], ["O", 0.3283, 0.1746, 0.7414], ["Ta", 0.5009, 0.726, 0.516], ["La", 0.1242, 0.4907, 0.8113], ["O", 0.0854, 0.6165, 0.6754], ["Ta", 0.1863, 0.3701, 0.9132], ["O", 0.2626, 0.164, 0.5027]]}, "structure_after_r2scan": {"lattice_angstrom": [[12.219, 0.0, 0.0], [0.0, 12.219, 0.0], [0.0, 0.0, 33.186]], "sites_fractional": [["In", 0.9679, 0.0046, 0.4694], ["In", 0.2848, 0.2631, 0.4521], ["In", 0.9915, 0.4729, 0.4618], ["In", 0.2591, 0.7703, 0.4606], ["In", 0.5056, 0.971, 0.4572], ["In", 0.7553, 0.2832, 0.469], ["In", 0.4731, 0.4945, 0.4608], ["In", 0.7122, 0.7149, 0.4615], ["As", 0.1278, 0.3677, 0.4139], ["As", 0.3871, 0.1106, 0.4117], ["As", 0.1124, 0.8875, 0.4196], ["As", 0.3605, 0.6263, 0.4116], ["As", 0.6216, 0.3811, 0.4171], ["As", 0.8618, 0.1357, 0.4203], ["As", 0.6299, 0.8582, 0.4088], ["As", 0.8761, 0.6211, 0.4209], ["In", 0.9958, 0.2436, 0.3694], ["In", 0.2444, 0.9975, 0.3688], ["In", 0.001, 0.7518, 0.3711], ["In", 0.2448, 0.4973, 0.3665], ["In", 0.5059, 0.2506, 0.3688], ["In", 0.7514, 0.0017, 0.3693], ["In", 0.4926, 0.7429, 0.3662], ["In", 0.7497, 0.4998, 0.37], ["As", 0.125, 0.125, 0.3222], ["As", 0.375, 0.375, 0.3222], ["As", 0.125, 0.625, 0.3222], ["As", 0.375, 0.875, 0.3222], ["As", 0.625, 0.125, 0.3222], ["As", 0.875, 0.375, 0.3222], ["As", 0.625, 0.625, 0.3222], ["As", 0.875, 0.875, 0.3222], ["In", 0.0, 0.0, 0.2761], ["In", 0.25, 0.25, 0.2761], ["In", 0.0, 0.5, 0.2761], ["In", 0.25, 0.75, 0.2761], ["In", 0.5, 0.0, 0.2761], ["In", 0.75, 0.25, 0.2761], ["In", 0.5, 0.5, 0.2761], ["In", 0.75, 0.75, 0.2761], ["As", 0.125, 0.375, 0.2301], ["As", 0.375, 0.125, 0.2301], ["As", 0.125, 0.875, 0.2301], ["As", 0.375, 0.625, 0.2301], ["As", 0.625, 0.375, 0.2301], ["As", 0.875, 0.125, 0.2301], ["As", 0.625, 0.875, 0.2301], ["As", 0.875, 0.625, 0.2301], ["In", 0.0, 0.25, 0.1841], ["In", 0.25, 0.0, 0.1841], ["In", 0.0, 0.75, 0.1841], ["In", 0.25, 0.5, 0.1841], ["In", 0.5, 0.25, 0.1841], ["In", 0.75, 0.0, 0.1841], ["In", 0.5, 0.75, 0.1841], ["In", 0.75, 0.5, 0.1841], ["As", 0.125, 0.125, 0.1381], ["As", 0.375, 0.375, 0.1381], ["As", 0.125, 0.625, 0.1381], ["As", 0.375, 0.875, 0.1381], ["As", 0.625, 0.125, 0.1381], ["As", 0.875, 0.375, 0.1381], ["As", 0.625, 0.625, 0.1381], ["As", 0.875, 0.875, 0.1381], ["In", 0.9964, 0.0055, 0.0935], ["In", 0.247, 0.2552, 0.0905], ["In", 0.9969, 0.5024, 0.0907], ["In", 0.2603, 0.7437, 0.0929], ["In", 0.5037, 0.9978, 0.0921], ["In", 0.7425, 0.257, 0.0905], ["In", 0.5007, 0.5008, 0.0888], ["In", 0.7524, 0.7436, 0.0909], ["As", 0.1233, 0.3841, 0.0405], ["As", 0.3834, 0.128, 0.0451], ["As", 0.1169, 0.8613, 0.0552], ["As", 0.3921, 0.6456, 0.04], ["As", 0.6098, 0.3667, 0.0411], ["As", 0.8811, 0.1378, 0.0488], ["As", 0.6313, 0.8759, 0.0437], ["As", 0.8737, 0.6241, 0.0416], ["In", 0.9719, 0.2808, 0.9941], ["In", 0.2324, 0.9999, 0.0167], ["In", 0.9995, 0.7598, 0.9968], ["In", 0.2285, 0.5497, 0.0027], ["In", 0.5123, 0.2123, 0.9857], ["In", 0.7896, 0.9794, 0.0047], ["In", 0.5021, 0.7925, 0.9859], ["In", 0.7467, 0.4903, 0.9963], ["O", 0.1786, 0.2365, 0.6589], ["O", 0.5262, 0.9108, 0.9387], ["O", 0.1264, 0.0382, 0.751], ["La", 0.5263, 0.5149, 0.6005], ["Ta", 0.7914, 0.5153, 0.6412], ["O", 0.9302, 0.1572, 0.9487], ["Ta", 0.6554, 0.9839, 0.9204], ["O", 0.1786, 0.7483, 0.5137], ["O", 0.3023, 0.5626, 0.7186], ["O", 0.9252, 0.2547, 0.6773], ["La", 0.8455, 0.7701, 0.8919], ["Ta", 0.4336, 0.5084, 0.7042], ["Ta", 0.4363, 0.197, 0.7111], ["O", 0.5303, 0.5769, 0.743], ["O", 0.6676, 0.2484, 0.6444], ["O", 0.1222, 0.6576, 0.7865], ["La", 0.4207, 0.8709, 0.865], ["O", 0.4723, 0.6285, 0.6662], ["N", 0.6002, 0.2932, 0.9371], ["N", 0.9509, 0.9305, 0.9868], ["O", 0.239, 0.4073, 0.8618], ["O", 0.6232, 0.5872, 0.9666], ["O", 0.0291, 0.3665, 0.9373], ["O", 0.6235, 0.1695, 0.8166], ["Ta", 0.5524, 0.6111, 0.9184], ["O", 0.1833, 0.9965, 0.5849], ["O", 0.9814, 0.3812, 0.8476], ["O", 0.3099, 0.2931, 0.9276], ["O", 0.6777, 0.2694, 0.5237], ["O", 0.84, 0.2342, 0.5859], ["O", 0.6452, 0.6764, 0.8824], ["O", 0.5627, 0.0158, 0.8703], ["O", 0.0547, 0.1619, 0.8109], ["O", 0.9528, 0.489, 0.774], ["N", 0.6509, 0.9485, 0.7862], ["O", 0.3711, 0.2417, 0.8226], ["Ta", 0.6926, 0.9414, 0.5292], ["N", 0.9804, 0.8683, 0.7741], ["La", 0.8022, 0.9355, 0.7295], ["O", 0.3991, 0.9658, 0.7975], ["O", 0.2402, 0.7813, 0.8431], ["N", 0.5289, 0.0733, 0.7223], ["O", 0.0668, 0.5275, 0.8909], ["N", 0.4465, 0.3489, 0.7359], ["O", 0.5372, 0.3738, 0.8158], ["O", 0.012, 0.7499, 0.8532], ["O", 0.1534, 0.688, 0.98], ["La", 0.4725, 0.3008, 0.8815], ["Ta", 0.1784, 0.1181, 0.5471], ["O", 0.1315, 0.4741, 0.5994], ["La", 0.2736, 0.0553, 0.6446], ["O", 0.6987, 0.9255, 0.5857], ["O", 0.8861, 0.368, 0.4927], ["O", 0.6787, 0.0933, 0.9669], ["O", 0.805, 0.3199, 0.983], ["Ta", 0.7729, 0.2428, 0.6855], ["La", 0.5961, 0.0286, 0.6411], ["O", 0.7007, 0.252, 0.7368], ["La", 0.9535, 0.6709, 0.7327], ["O", 0.5889, 0.6099, 0.4857], ["O", 0.2197, 0.3433, 0.772], ["O", 0.8332, 0.9526, 0.5049], ["Ta", 0.8573, 0.4409, 0.8141], ["La", 0.8235, 0.8083, 0.6242], ["O", 0.0791, 0.2184, 0.5679], ["O", 0.4655, 0.7346, 0.8204], ["La", 0.246, 0.0972, 0.8075], ["La", 0.146, 0.6897, 0.9093], ["O", 0.7638, 0.4135, 0.6813], ["N", 0.1749, 0.0424, 0.9589], ["O", 0.7474, 0.8847, 0.9468], ["Ta", 0.6928, 0.0305, 0.832], ["O", 0.7826, 0.7472, 0.7439], ["La", 0.0916, 0.2122, 0.7173], ["Ta", 0.067, 0.6029, 0.6226], ["O", 0.3016, 0.0422, 0.8772], ["O", 0.5314, 0.3327, 0.5772], ["O", 0.4396, 0.7117, 0.9305], ["O", 0.1883, 0.695, 0.6023], ["O", 0.9302, 0.5022, 0.6155], ["La", 0.0783, 0.8471, 0.5626], ["O", 0.8416, 0.6355, 0.6749], ["O", 0.9418, 0.9385, 0.6016], ["Ta", 0.6692, 0.3016, 0.7902], ["La", 0.6438, 0.6991, 0.7016], ["O", 0.6805, 0.6227, 0.6294], ["O", 0.609, 0.1327, 0.5822], ["O", 0.4313, 0.4206, 0.6565], ["Ta", 0.9905, 0.0248, 0.789], ["Ta", 0.925, 0.461, 0.9046], ["O", 0.0758, 0.0208, 0.5175], ["O", 0.9779, 0.8457, 0.6931], ["La", 0.2306, 0.5724, 0.5412], ["O", 0.3532, 0.4864, 0.5801], ["O", 0.1444, 0.2124, 0.8985], ["Ta", 0.0999, 0.8066, 0.8119], ["N", 0.6447, 0.7972, 0.5132], ["La", 0.9636, 0.3789, 0.5598], ["O", 0.4139, 0.8326, 0.4861], ["La", 0.3292, 0.7095, 0.7707], ["Ta", 0.5105, 0.9525, 0.759], ["Ta", 0.2681, 0.1277, 0.9217], ["O", 0.4113, 0.1251, 0.9444], ["O", 0.7154, 0.4666, 0.7886], ["O", 0.4851, 0.8226, 0.7313], ["O", 0.4026, 0.3501, 0.484], ["O", 0.8415, 0.5385, 0.8602], ["Ta", 0.6835, 0.2697, 0.5825], ["O", 0.3066, 0.1717, 0.5788], ["O", 0.7427, 0.1225, 0.8942], ["La", 0.9583, 0.1098, 0.624], ["O", 0.4262, 0.9333, 0.6342], ["La", 0.3568, 0.7665, 0.6373], ["O", 0.2368, 0.4956, 0.9429], ["O", 0.8526, 0.5306, 0.9452], ["O", 0.9792, 0.736, 0.9345], ["O", 0.8272, 0.3304, 0.9023], ["La", 0.2886, 0.3417, 0.6177], ["N", 0.5791, 0.0351, 0.5081], ["O", 0.8507, 0.0475, 0.8209], ["O", 0.924, 0.0858, 0.7428], ["O", 0.4657, 0.7143, 0.5711], ["O", 0.7831, 0.0884, 0.6731], ["O", 0.7316, 0.9151, 0.8718], ["O", 0.5027, 0.4947, 0.8872], ["O", 0.9723, 0.7067, 0.5954], ["O", 0.2233, 0.8739, 0.6759], ["La", 0.4721, 0.2009, 0.5319], ["O", 0.1151, 0.9613, 0.8255], ["O", 0.4247, 0.1818, 0.656], ["N", 0.8063, 0.2902, 0.815], ["O", 0.7239, 0.4288, 0.5965], ["La", 0.5617, 0.573, 0.8171], ["O", 0.3597, 0.5128, 0.8016], ["O", 0.0711, 0.4884, 0.5158], ["La", 0.941, 0.1896, 0.8666], ["Ta", 0.7405, 0.236, 0.9383], ["O", 0.6966, 0.8695, 0.6738], ["O", 0.3921, 0.6086, 0.503], ["Ta", 0.1085, 0.9139, 0.7117], ["O", 0.0875, 0.0426, 0.6761], ["O", 0.1926, 0.8354, 0.7547], ["Ta", 0.0117, 0.024, 0.9479], ["Ta", 0.3681, 0.3642, 0.7867], ["O", 0.9778, 0.9789, 0.8976], ["O", 0.3037, 0.1487, 0.729], ["Ta", 0.4951, 0.7234, 0.5164], ["La", 0.1285, 0.4819, 0.8109], ["O", 0.0763, 0.613, 0.6767], ["Ta", 0.1823, 0.379, 0.9116], ["O", 0.2602, 0.1606, 0.5016]]}, "definitions": "The barrier for holes is the channel's valence edge less the insulator's, and that for electrons is the insulator's conduction edge less the channel's. By our own rule, the glass's valence edge passes over one filled level for every 20 anions, which in oxides usually puts it 0.2 to 0.7 eV under the highest, and with nitrogen can put it further. Its conduction edge passes over up to as many empty levels that are spread over fewer than ten atoms.", "run_times": ["r²SCAN and HSE06 on the channel's crystal in our DFT code (8 atoms): 52 s on 16 vCPUs (AMD EPYC).", "melt, quench and vibrations of the glass with PET-MAD, 6 runs (93 atoms): 976 to 1,586 s each on 4 vCPUs (Intel Xeon).", "r²SCAN relaxation of the glass in our DFT code, 6 runs (93 atoms): 315 to 918 s each on 16 vCPUs (Intel Xeon).", "levels of the glass in our DFT code, once with HSE06 and twice with dielectric-dependent PBE0, 6 runs (93 atoms): 209 to 682 s each on 16 vCPUs (AMD EPYC, Intel Xeon).", "melt and quench of the insulator on the channel with PET-MAD, 10 runs (239 atoms): 629 to 1,453 s each on 16 vCPUs (AMD EPYC, Intel Xeon).", "r²SCAN relaxation of the stack in our DFT code, 10 runs (239 atoms): 342 to 2,094 s each on 16 vCPUs (AMD EPYC, Intel Xeon)."]}